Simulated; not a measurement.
{"formula": "ScHBr2", "space_group": "P6_3/mmc", "property": "relaxed structure and formation energy", "method": {"name": "r²SCAN+rVV10", "program": "dft", "known_error": "On layered crystals in our tests, it missed measured formation enthalpies by 0.08 eV per atom and volumes by 1.9% on average. Its competing phases and elements may have used any of our builds. Put on one zero, their energies agreed within 0.13 meV per atom in nine of ten, but about one magnetic run in fifty ended in another state."}, "notes": ["A learned potential took the relaxation's first steps, and DFT finished it. No distortion of lower symmetry was looked for, except any that an order of spins or orbitals brings, so the crystal may be unstable against one.", "The hull is built from a list of measured and predicted phases of these elements, in the same method. Most of those were relaxed by a learned potential and then loosely by DFT, which in a few left the potential's cell as it was.", "In our tests the cohesive energies of 22 transition metals missed by 0.4 eV per atom on average, and a compound carries its elements' errors in proportion.", "The formation energy leaves out zero-point energy, which matters with so much hydrogen.", "The formation energy is relative to hcp Sc (ferromagnetic in r²SCAN+rVV10, unlike the real metal; the moments lower that metal by about 40 meV per Sc atom), H₂ molecules and solid Br₂.", "Our list of phases has no other structure of this formula, so none was compared.", "The gap of a halide in r²SCAN+rVV10 is typically 25 to 35% too narrow, by our tests."], "structure": {"cell": {"a": 3.586, "c": 13.838}, "sites": [["Sc", "2b", 0, 0, 0.25], ["H", "2c", "1/3", "2/3", 0.25], ["Br", "4f", "1/3", "2/3", 0.6173]], "relaxed_in": "r²SCAN+rVV10", "before_relaxation": {"source": "a calculated one from the Open Quantum Materials Database", "space_group": "P6_3/mmc", "cell": {"a": 3.603, "c": 14.684}, "sites": [["Sc", "2b", 0, 0, 0.25], ["H", "2c", "1/3", "2/3", 0.25], ["Br", "4f", "1/3", "2/3", 0.6247]]}}, "values": {"formation_energy_eV_per_atom": -1.528, "energy_above_hull_meV_per_atom": 0, "cohesive_energy_eV_per_atom": 3.91, "band_gap_eV": 2.84, "gap_is_direct": false, "least_direct_gap_eV": 3.01, "density_g_per_cm3": 4.43, "volume_Å3_per_atom": 19.26, "magnetic_order": "none", "dimensions_of_bonding": 2, "is_polar": false, "nearest_neighbours_Å": {"Sc–H": 2.07, "Sc–Br": 2.77}, "neighbours": {"Sc": "3 H at 2.07 Å and 6 Br at 2.77 Å", "H": "3 Sc at 2.07 Å", "Br": "3 Sc at 2.77 Å"}, "shortest_distances_of_other_pairs_Å": {"Sc–Sc": 3.59}, "lowest_mixture_of_other_formulas": [{"formula": "ScBr3", "space_group": "R-3", "share_of_atoms": 0.5, "formation_energy_eV_per_atom": -1.954, "structure_is_by_analogy": true}, {"formula": "ScH2Br", "space_group": "R-3m", "share_of_atoms": 0.5, "formation_energy_eV_per_atom": -1.085, "structure_is_by_analogy": true}], "energy_above_that_mixture_meV_per_atom": -9}, "notes_on_the_results": {"notes": ["Through its 3 H and 6 Br, Sc shares faces with 6 Sc.", "The strongest bonds, judged by their lengths, form layers, and the shortest contact between those is Br–Br at 3.85 Å.", "No moments survive from a start with parallel spins.", "The band gap is indirect, from Γ to a point near k = (0.13, 0.1, 0). The least direct gap lies at a point near k = (0.08, 0, 0). Here k is in the reciprocal axes of the conventional cell."]}, "run_times": {"relaxation_and_ground_state": ["The learned potential PET-MAD, first guess at the structure, which DFT may not use (8 atoms): 14 s on 4 vCPUs (AMD EPYC).", "r²SCAN+rVV10 single point (8 atoms, 98 k-points, spin-polarised): 8 s on 4 vCPUs (Intel Xeon Platinum 8488C).", "r²SCAN+rVV10 relaxation, 2 runs (8 atoms): 5 s (98 k-points, 7 steps) and 8 s (363 k-points, 2 steps) on 4 vCPUs.", "r²SCAN+rVV10 single point with band energies, 2 runs (8 atoms, 98 k-points): 7 s (bands at 23 k-points) and 12 s (bands at 53 k-points) on 4 vCPUs (Intel Xeon).", "Together these used 3.6 vCPU-minutes."]}}